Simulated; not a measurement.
{"formula": "FePO4", "space_group": "Pnma", "property": "magnetocrystalline anisotropy and orbital moments", "method": {"name": "r²SCAN with spin–orbit coupling, in the projected form, by second variation, without the spins' canting", "program": "dft", "known_error": "On insulators with first-row d³ or high-spin d⁵ ions in our tests, it missed the measured anisotropy by up to 0.35 meV per magnetic atom. On eight of those in the DFT code, second variation missed by up to 0.13 meV, which was half of that crystal's measured value, and gave the wrong sign for one with a tiny anisotropy. r²SCAN has no unique form for spins that can tilt. On 60 random magnets with small cells, in the DFT code but with older PAW data and coarser k-meshes, the spin–orbit part in its multicollinear form, which we trust less, differed from the projected form's by a median of 21%, and had the other sign for 6."}, "notes": ["In the calculated order, spins are opposed in all of the Fe–Fe pairs at 3.80 Å and in none at 4.81 Å. The real crystal's pattern can be another.", "The anisotropy is for 0 K, and includes the dipolar energy. We haven't tested the orbital moments against measurements.", "An element's sites are numbered as they come in the structure.", "The remaining notes are on the crystal's structure and ground state.", "In our tests on oxides, the gap in r²SCAN with a U missed measured ones by 0.5 eV on average, and was about as often too wide as too narrow.", "r²SCAN+U can choose the wrong magnetic order, or give one to a crystal that really has none."], "caution": "Some of these results are doubtful; see the notes after them.", "values": {"anisotropy_constant_MJ_per_m3": 0.061, "anisotropy_energy_meV_per_magnetic_atom": 0.026, "easy_axis": "a", "hard_axis": "b", "direction_is_clear_of_the_known_error": false, "orbital_moments_μB": {"spins along a": {"Fe": 0.015}, "spins along c": {"Fe": 0.016}}}, "structure": {"cell": {"a": 9.852, "b": 5.815, "c": 4.807}, "sites": [["Fe", "4c", 0.2258, 0.25, 0.0437], ["P", "4c", 0.4055, 0.25, 0.5964], ["O", "4c", 0.0561, 0.25, 0.8407], ["O", "4c", 0.3811, 0.25, 0.2858], ["O", "8d", 0.1692, 0.5452, 0.2435]], "relaxed_in": "r²SCAN+U (U = 2.5 eV on Fe)", "starting_structure": "a measured one from the Crystallography Open Database"}, "measured": ["The measured direction of the moments is mostly along the 9.8 Å axis, with a small component along the 5.8 Å axis, at 2 K, by neutron diffraction, on a powder (Rousse et al., Chemistry of Materials, 2003).", "A measured direction is that of the real order, which may not be the calculated one, and can change with temperature."], "ground_state": {"method": "r²SCAN+U", "program": "dft", "energy_above_hull_meV_per_atom": 0, "magnetic_order": "antiferromagnetic"}, "notes_on_the_results": {"notes": ["Spin–orbit coupling is added to the collinear state by second variation. In r²SCAN the spin moments within atomic spheres are Fe ±3.88, O1 ±0.10, O2 ±0.11 μB. This calculation leaves out the U, so its moments and gap differ from the ground state's. Without spin–orbit coupling, and on a rough k-mesh, the gap is about 1.9 eV.", "The easiest direction comes out as a. Spins along c cost 0.0262 meV per magnetic atom more, and along b, the hardest, 0.1036. The barrier between the first two is K = 0.061 MJ/m³. K is less than semilocal functionals usually miss by in an insulator, so which direction is easier isn't settled.", "In meV per magnetic atom, the energy along c less that along a is made of −0.0013 from spin–orbit coupling in second variation and +0.0275 from the dipolar fields between the atoms (without a sample's shape). Half the change in each element's spin–orbit energy is Fe +0.0193, P −0.0005, O −0.0182. That splits what two elements cause together equally between them, and would add up to the first part if second order were exact.", "Orbital moments are means over a site's atoms, projected on orthogonalised (Löwdin) atomic orbitals, in second variation, and positive where parallel to the atom's spin.", "The elements' parts nearly cancel, so second variation may be far off a self-consistent result.", "The dipolar part is summed over the spin density of the run without spin–orbit coupling. It leaves out each atom's field on itself, taking an atom to be all the points that lie nearest to it. With touching spheres as the atoms, it would be +0.0211 meV per magnetic atom, in place of +0.0275.", "In its projected form, r²SCAN sees the spin density only along the direction that is being tested, so a tilt of the spins away from that direction has no exchange field. Symmetry lets the spins cant when they lie along some of these directions. The projected form leaves out the energy of that canting, which can exceed the whole anisotropy, and reverse its sign. Second variation in the multicollinear form, which includes canting but can also give an ion a false anisotropy, above all one of spin ½, would make the whole energy along c less that along a +0.075 meV per magnetic atom, in place of +0.026.", "The finest k-mesh has 256 points, with a smearing of 0.05 eV. The directions are compared by their free energies at that smearing. The PAW data and the cutoff, of 594 eV, are the defaults of the DFT code."]}, "run_times": {"this_property": ["r²SCAN single point (24 atoms, 32 k-points, spin-polarised): 45 s on 4 vCPUs (Intel Xeon).", "NumPy and SciPy, dipolar sum over the spin density: 33 s on 4 vCPUs (Intel Xeon).", "r²SCAN single point with force-theorem magnetic anisotropy, continued from the converged state, 3 runs (24 atoms, 32 k-points, spin-polarised): from 2.5 min to 10 min (256-point k-mesh for the non-self-consistent bands) on 4 vCPUs (Intel Xeon), summing to 19 min.", "Together these used 81 vCPU-minutes."]}}